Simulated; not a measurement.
{"formula": "KAg3Cd(CN)6", "space_group": "P312", "property": "Bader charges", "method": {"name": "r²SCAN, with Bader's analysis of the density", "program": "our DFT code", "known_error": "In our tests on over 100 crystals, our DFT code's and VASP's mean charges of an element differed by 0.01 e in the median, and by about 0.3 e at most, in perchlorates, where our DFT code's match a calculation with all the electrons."}, "notes": ["A Bader charge is not an oxidation state: in a salt it's usually smaller, and in an alloy it also counts how the atoms share the space.", "Our own script averages the atoms' charges, and gives any maximum of the density on a bond between two like atoms of a non-metal or metalloid to those atoms.", "The remaining notes are on the crystal's structure and ground state.", "The gap in r²SCAN is typically 20 to 30% too narrow, by our tests."], "values": {"mean_charges_e": {"K": 0.89, "Ag": 0.47, "Cd": 1.42, "C": 0.85, "N": -1.47}, "mean_basin_volumes_Å3": {"K": 20.8, "Ag": 24.6, "Cd": 14.8, "C": 13.6, "N": 21.2}}, "structure": {"cell": {"a": 6.793, "c": 8.455}, "sites": [["K", "1a", 0, 0, 0], ["Ag", "3k", 0.8264, 0.1736, 0.5], ["Cd", "1c", "1/3", "2/3", 0], ["C", "6l", 0.3383, 0.0227, 0.2892], ["N", "6l", 0.0649, 0.3928, 0.1692]], "relaxed_in": "r²SCAN", "starting_structure": "a calculated one from the Materials Cloud three-dimensional crystals database, as copied in the data set Massive Atomic Diversity"}, "ground_state": {"method": "r²SCAN", "program": "our DFT code", "energy_above_hull_meV_per_atom": 311, "magnetic_order": "none"}, "notes_on_the_results": {"notes": ["The basins leave out 6% of the cell, where the density is under 0.001 electrons per bohr³."]}, "run_times": {"this_property": ["Our DFT code, r²SCAN single point with Bader charges (17 atoms, 150 k-points): 34 s on 4 vCPUs (Intel Xeon)."]}}